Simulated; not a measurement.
{"formula": "Cu7Al", "space_group": "Fm-3m", "property": "orbital make-up of the electronic states", "method": {"name": "r²SCAN, with Löwdin's projections of the states", "program": "our DFT code", "known_error": "In our tests on 61 crystals, our DFT code and VASP agreed within 0.05 eV on a centre and 1 point on a share nine times in ten, but another choice of orbitals often changes a share by 10 to 60% of itself, and typically moves a centre by 0.1 eV, or by 0.3 for an early metal's d and 0.7 for a metal's p."}, "notes": ["Our DFT code projects the states on free atoms' orbitals, made orthogonal by Löwdin's method, and our own script averages over energy, so counts and shares are approximate.", "A shell's centre is the mean energy of the middle 80% of its filled states, over all its element's atoms, and its marks are the means around their 10% and 90% points. Its count includes its share of the bonds, so a formally empty shell has one too.", "Energies are from the Fermi level, and states are counted down to −12 eV, or −17 for Al 3p. A shell may have gaps between its marks, so its centre is a mean and needn't be a level. Weight in a distant band can pull a mark far out, and the centre too.", "Densities of states are of both spins, and are converged to about 5%, except beside narrow peaks and in dips. Those at the Fermi level are averaged over about 0.1 eV, so beside a steep edge they take in its tail."], "caution": "Some of these results are doubtful; see the notes after them.", "values": {"filled_shells": {"Cu 3d": {"electrons_per_atom": 9.8, "centre_eV": -3.22, "lower_mark_eV": -4.7, "upper_mark_eV": -1.9}, "Al 3p": {"electrons_per_atom": 2.9, "centre_eV": -4.17, "lower_mark_eV": -7.2, "upper_mark_eV": -0.5}}, "states_at_the_fermi_level_per_eV_per_atom": 0.25, "mean_states_per_eV_per_atom_in_ranges_from_the_fermi_level": {"−1.5 to 0 eV": 0.37, "−0.3 to 0 eV": 0.33, "0 to 0.3 eV": 0.25, "0 to 1.5 eV": 0.26}, "shares_at_the_fermi_level_percent": {"Cu 3d": 31, "Al 3p": 22, "the rest": 47}, "states_at_the_fermi_level_per_eV_per_atom_of_its_element": {"Cu 3d": 0.09, "Al 3p": 0.44}}, "structure": {"cell": {"a": 7.222}, "sites": [["Cu", "4a", 0, 0, 0], ["Cu", "24d", 0, 0.25, 0.25], ["Al", "4b", 0.5, 0.5, 0.5]], "relaxed_in": "r²SCAN", "starting_structure": "a calculated one from the Alexandria database"}, "ground_state": {"method": "r²SCAN", "program": "our DFT code", "energy_above_hull_meV_per_atom": 9, "magnetic_order": "none"}, "notes_on_the_results": {"notes": ["Within 1.5 eV of the Fermi level the density of states, per eV and atom and averaged over about 0.1 eV, is highest (0.52) at the lower end of that range. Within 1.5 eV of the Fermi level it is lowest (0.22) at the upper end of that range.", "The rest of the states lies in shells that aren't named, such as most elements' outer s, or in no orbital, as between the atoms. At the Fermi level it is so large that the named shells are a poor description. Most metals' empty p shells aren't projected on, so their neighbours' counts and shares take in part of that weight."]}, "run_times": {"this_property": ["Our DFT code, r²SCAN single point with density of states (8 atoms, 9×9×9 k-mesh, 16×16×16 k-mesh for the density of states): 14 s on 4 vCPUs (AMD EPYC)."]}}